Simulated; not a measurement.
{"formula": "Ba2SiO4", "space_group": "Pnma", "property": "Seebeck coefficient against doping and temperature", "of": {"carriers": "holes"}, "method": {"name": "Boltzmann equation at a constant relaxation time, on HSE06's bands with spin–orbit coupling, as our own script fitted them to its levels and r²SCAN's", "program": "The DFT code and BoltzTraP2 26.3.1"}, "notes": ["BoltzTraP2 interpolated the bands from 115 k-points that symmetry leaves distinct, and misses further points near the edges by about 2 meV.", "Each mass is that of one parabolic band with as many holes and the same conductivity or Seebeck coefficient.", "The values without an axis are for grains of all orientations side by side.", "While one sign of carrier conducts, the coefficient depends on how the relaxation time changes with energy, and not on its length. The second set of values has scattering in proportion to the density of states, which in doped crystals missed measurements by more, nearly always falling short, and sometimes had the wrong sign.", "Doping only moves the Fermi level in the static crystal's bands, which is crude at 10²¹ per cm³. Phonon drag and polarons are left out, and whether the crystal can be so doped or so heated isn't calculated.", "The remaining notes are on the crystal's structure and ground state.", "The gap in r²SCAN is typically 20 to 30% too narrow, by our tests."], "caution": "Some of these results are doubtful; see the notes after them.", "values": {"net_doping_per_cm3": [1e+18, 1e+19, 1e+20, 1e+21], "seebeck_coefficient_microvolt_per_K": {"300 K": [757, 559, 360, 161], "600 K": [808, 609, 411, 212], "900 K": [835, 637, 438, 239]}, "seebeck_coefficient_with_scattering_by_density_of_states_microvolt_per_K": {"300 K": [750, 551, 353, 156], "600 K": [791, 593, 394, 193], "900 K": [815, 617, 418, 217]}, "seebeck_coefficient_by_axis_microvolt_per_K": {"a": {"300 K": [759, 561, 362, 162], "600 K": [804, 606, 407, 207], "900 K": [827, 629, 430, 230]}, "b": {"300 K": [755, 557, 358, 162], "600 K": [821, 623, 425, 228], "900 K": [862, 663, 465, 268]}, "c": {"300 K": [730, 532, 333, 137], "600 K": [822, 623, 426, 236], "900 K": [878, 679, 481, 287]}}, "conductivity_over_relaxation_time_1e18_per_ohm_m_s": {"300 K": [0.0075, 0.075, 0.75, 7.1], "600 K": [0.0062, 0.062, 0.61, 5.8], "900 K": [0.0048, 0.048, 0.48, 4.6]}, "conductivity_over_relaxation_time_by_axis_1e18_per_ohm_m_s": {"a": {"300 K": [0.018, 0.18, 1.8, 17], "600 K": [0.015, 0.15, 1.5, 14], "900 K": [0.011, 0.11, 1.1, 11]}, "b": {"300 K": [0.0033, 0.033, 0.33, 3.1], "600 K": [0.0028, 0.028, 0.28, 2.7], "900 K": [0.0024, 0.024, 0.24, 2.3]}, "c": {"300 K": [0.0011, 0.011, 0.1, 0.89], "600 K": [0.00081, 0.0081, 0.08, 0.76], "900 K": [0.00073, 0.0073, 0.073, 0.71]}}, "fermi_level_below_the_valence_band_top_eV": {"300 K": [-0.17, -0.11, -0.05, 0.02], "600 K": [-0.39, -0.27, -0.15, -0.02], "900 K": [-0.63, -0.45, -0.27, -0.08]}, "conductivity_mass_in_electron_masses": {"300 K": [3.8, 3.8, 3.8, 4.0], "600 K": [4.6, 4.6, 4.6, 4.8], "900 K": [5.8, 5.8, 5.8, 6.1]}, "seebeck_mass_in_electron_masses": {"300 K": [7.7, 7.7, 7.6, 6.8], "600 K": [5.7, 5.7, 5.7, 5.3], "900 K": [4.7, 4.7, 4.7, 4.5]}, "highest_power_factor_over_relaxation_time_1e10_W_per_m_K2_s": {"300 K": 19, "600 K": 26, "900 K": 26}, "doping_at_that_power_factor_per_cm3": {"300 K": 8e+20, "600 K": 1e+21, "900 K": 1e+21}, "seebeck_coefficient_at_that_power_factor_microvolt_per_K": {"300 K": 181, "600 K": 212, "900 K": 239}, "gap_of_these_bands_eV": 6.42}, "structure": {"cell": {"a": 7.521, "b": 5.802, "c": 10.257}, "sites": [["Ba", "4c", 0.0086, 0.25, 0.1943], ["Ba", "4c", 0.3389, 0.25, 0.9155], ["Si", "4c", 0.272, 0.25, 0.5794], ["O", "4c", 0.1941, 0.25, 0.4291], ["O", "4c", 0.4885, 0.25, 0.584], ["O", "8d", 0.1929, 0.0189, 0.6498]], "relaxed_in": "r²SCAN", "starting_structure": "a calculated one from the Materials Project"}, "ground_state": {"method": "r²SCAN", "program": "dft", "energy_above_hull_meV_per_atom": 0, "magnetic_order": "none"}, "notes_on_the_results": {"notes": ["The bands are r²SCAN's, corrected by a fit to HSE06's own levels at 48 k-points. Near the edges the fit misses a point that is left out of it by about 14 meV, on average.", "The bands have a gap of 6.42 eV, against a gap of 5.40 eV in r²SCAN with spin–orbit coupling.", "Within 0.3 eV of their top, the valence bands have maxima at Γ (one valley), at a point near k = (0, 0.33, 0.5) (2 valleys, 0.01 eV lower), at the zone-boundary point k = (0, 0.5, 0) (one valley, 0.08 eV lower), at Γ (one valley, 0.14 eV lower) and further off at other points. Here k is in the reciprocal axes of the conventional cell. Near the conduction band's bottom the fit misses one of HSE06's own levels by 58 meV. Valleys with a barrier of under 15 meV between them count as one.", "The highest power factor is sought among the dopings of 10¹⁷ to 10²¹ per cm³ that give the coefficient the carriers' own sign, and leave the Fermi level within 0.5 eV of the gap. At 600 and 900 K it is still rising at one of those limits."], "on_the_method": {"known_error": "In our only tests with gaps over 1 eV in r²SCAN, on three oxides and TiCoSb, whose gaps reach 2.2 eV, it fell short of all 14 measured coefficients, typically by a third."}}, "run_times": {"this_property": ["r²SCAN+SOC single point with band energies, 7 runs (28 atoms, 24 k-points): from 18 s (bands at 12 k-points) to 64 s (bands at 41 k-points) on 16 vCPUs (AMD EPYC), summing to 3.9 min.", "Gaussian-process model of a hybrid's correction to the bands, 4 runs: 1 to 3 s each on 4 vCPUs (AMD EPYC), summing to 7 s.", "HSE06+SOC single point with band energies, 6 runs (28 atoms, 12 k-points, light settings): from 1.7 min (bands at 6 k-points) to 2.2 min (bands at 9 k-points) on 32 vCPUs (AMD EPYC), summing to 12 min.", "BoltzTraP2, band interpolation and Boltzmann transport (28 atoms, 30 bands, 115 irreducible k-points): 8 s on 4 vCPUs (AMD EPYC).", "BoltzTraP2, band interpolation and search for valleys (28 atoms, 30 bands, 115 irreducible k-points): 3 s on 4 vCPUs (AMD EPYC).", "Together these used 7.5 vCPU-hours."]}}